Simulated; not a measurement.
{"formula": "BaIr4S8", "space_group": "C2/m", "property": "band gap", "method": {"name": "HSE06, without phonons or spin–orbit coupling, but for the values that name the coupling", "program": "dft", "known_error": "In our tests on nine compounds of Pd, Pt or Ir without moments, none an oxide, fluoride or chloride, HSE06 missed the measured gap by 0.3 eV on average, either way."}, "notes": ["In our tests on eight semiconductors of Ru or Ir, HSE06's gaps were 0.3 eV wider than measured on average, and r²SCAN's were the nearer in six.", "HSE06's band edges were sought on its k-mesh, at points where the ground state's bands lie at or near their edges, and where its own levels pointed to a narrower gap. So a place that symmetry doesn't fix is usually taken from those bands, and is only rough.", "The change that spin–orbit coupling makes to the gap is from HSE06 made self-consistent with it.", "Coordinates of k are in the reciprocal axes of the conventional cell."], "values": {"band_gap_eV": 1.7, "gap_type": "indirect", "valence_top_at": "zone-boundary point k = (0, 0, 0.5)", "conduction_bottom_at": "near k = (0.15, 0, −0.11)", "least_direct_gap_eV": 1.78, "least_direct_gap_at": "zone-boundary point k = (0, 0, 0.5)", "band_gap_with_spin_orbit_eV": 1.61, "least_direct_gap_with_spin_orbit_eV": 1.69}, "structure": {"cell": {"a": 15.326, "b": 3.638, "c": 11.002, "beta": 128.4}, "sites": [["Ba", "2a", 0, 0, 0], ["Ir", "4i", 0.1324, 0, 0.4658], ["Ir", "4i", 0.3357, 0, 0.1819], ["S", "4i", 0.0477, 0, 0.761], ["S", "4i", 0.2954, 0, 0.9309], ["S", "4i", 0.3341, 0, 0.6493], ["S", "4i", 0.3949, 0, 0.4291]], "relaxed_in": "r²SCAN", "starting_structure": "a calculated one from the Alexandria database"}, "ground_state": {"method": "r²SCAN", "program": "dft", "energy_above_hull_meV_per_atom": 0, "band_gap_eV": 1.13, "band_gap_with_spin_orbit_eV": 1.06, "magnetic_order": "none"}, "run_times": {"this_property": ["HSE06 single point with band energies, 2 runs (13 atoms): 19 s (24 k-points, bands at 2 k-points) and 43 s (81 k-points, bands at 9 k-points) on 16 vCPUs (AMD EPYC).", "HSE06+SOC single point with band energies (13 atoms, 24 k-points, bands at 2 k-points): 2.6 min on 16 vCPUs (AMD EPYC).", "Together these used 58 vCPU-minutes."]}}